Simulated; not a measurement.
{"formula": "Si", "space_group": "Cmcm", "property": "orbital make-up of the electronic states", "method": {"name": "r²SCAN, with Löwdin's projections of the states", "program": "our DFT code", "known_error": "In our tests on 61 crystals, our DFT code and VASP agreed within 0.05 eV on a centre and 1 point on a share nine times in ten, but another choice of orbitals often changes a share by 10 to 60% of itself, and typically moves a centre by 0.1 eV, or by 0.3 for an early metal's d and 0.7 for a metal's p."}, "notes": ["Our DFT code projects the states on free atoms' orbitals, made orthogonal by Löwdin's method, and our own script averages over energy, so counts and shares are approximate.", "A shell's centre is the mean energy of the middle 80% of its filled states, over all its element's atoms, and its marks are the means around their 10% and 90% points. Its count includes its share of the bonds, so a formally empty shell has one too.", "Energies are from the valence-band top, and states are counted down to −17 eV. A shell may have gaps between its marks, so its centre is a mean and needn't be a level. Weight in a distant band can pull a mark far out, and the centre too.", "The shares of the highest filled and the lowest empty state are means over any states that are degenerate with them. Those within 0.3 eV can differ, since a flatter band nearby can outweigh that state."], "caution": "Some of these results are doubtful; see the notes after them.", "structure": {"cell": {"a": 3.83, "b": 10.719, "c": 12.685}, "sites": [["Si", "8f", 0, 0.0287, 0.0906], ["Si", "8f", 0, 0.2427, 0.0549], ["Si", "8f", 0, 0.4287, 0.1573]], "relaxed_in": "r²SCAN", "starting_structure": "a calculated one from the Materials Project"}, "values": {"filled_shells": {"Si 3p": {"electrons_per_atom": 2.8, "centre_eV": -3.71, "lower_mark_eV": -8.8, "upper_mark_eV": -1.3}}, "shares_within_0.3_eV_of_the_valence_band_top_percent": {"Si 3p": 96, "the rest": 4}, "shares_within_0.3_eV_of_the_conduction_band_bottom_percent": {"Si 3p": 55, "the rest": 45}, "shares_of_the_highest_filled_state_percent": {"Si 3p": 98, "the rest": 2}, "shares_of_the_lowest_empty_state_percent": {"Si 3p": 50, "the rest": 50}}, "ground_state": {"method": "r²SCAN", "program": "our DFT code", "energy_above_hull_meV_per_atom": 110, "magnetic_order": "none"}, "notes_on_the_results": {"notes": ["The rest of the states lies in shells that aren't named, such as most elements' outer s, or in no orbital, as between the atoms. At the conduction-band bottom it is so large that the named shells are a poor description.", "The remaining notes are on the crystal's structure and ground state.", "Another structure of this formula, a measured one (COD 4104917) in space group Fd-3m, lies 110 meV per atom below the crystal.", "At its size, the gap in r²SCAN is typically 20 to 40% too narrow, by our tests, and can be under half the real one."]}, "run_times": {"this_property": ["Our DFT code, r²SCAN single point with density of states (12 atoms, 192 k-points, 1,125-point k-mesh for the density of states): 11 s on 16 vCPUs (AMD EPYC)."]}}